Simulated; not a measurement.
{"formula": "Ca3Ga3Ge2", "space_group": "Cmcm", "property": "relaxed structure and formation energy", "method": {"name": "r²SCAN", "program": "dft", "known_error": "On alloys and other crystals with few anions or none in our tests, it missed measured formation enthalpies by 0.05 eV per atom and volumes by 1.5% on average. Its competing phases and elements may have used any of our builds. Put on one zero, their energies agreed within 0.13 meV per atom in nine of ten, but about one magnetic run in fifty ended in another state."}, "notes": ["A learned potential took the relaxation's first steps, and DFT finished it. No distortion of lower symmetry was looked for, except any that an order of spins or orbitals brings, so the crystal may be unstable against one.", "The hull is built from a list of measured and predicted phases of these elements, in the same method. Most of those were relaxed by a learned potential and then loosely by DFT, which in a few left the potential's cell as it was.", "The states at the Fermi level are averaged over about 0.1 eV.", "A label such as Ca1 counts that element's sites, in the structure's order.", "The formation energy is relative to fcc Ca, α-Ga and diamond Ge.", "Our list of phases has no other structure of this formula, so none was compared."], "values": {"formation_energy_eV_per_atom": -0.602, "energy_above_hull_meV_per_atom": 52, "cohesive_energy_eV_per_atom": 3.42, "band_gap_eV": 0.0, "states_at_fermi_level_per_eV_per_atom": 0.29, "unenhanced_sommerfeld_coefficient_mJ_per_K2_per_mol_of_atoms": 0.69, "density_g_per_cm3": 4.23, "volume_Å3_per_atom": 23.3, "magnetic_order": "none", "dimensions_of_bonding": 3, "is_polar": false, "nearest_neighbours_Å": {"Ga–Ga": 2.37, "Ga–Ge": 2.46, "Ca–Ga": 3.04, "Ca–Ge": 3.09}, "neighbours": {"Ca1": "5 Ga (2 at 3.04, 1 at 3.10 and 2 at 3.33 Å) and 4 Ge at 3.11 Å", "Ca2": "4 Ge (2 at 3.09, 1 at 3.34 and 1 at 3.47 Å) and 7 Ga (2 at 3.24, 3 at 3.31 and 2 at 3.32 Å)", "Ga1": "2 Ge at 2.62 Å (106° apart) and 7 Ca (1 at 3.10, 4 at 3.32 and 2 at 3.33 Å)", "Ga2": "1 Ga at 2.37 Å, 2 Ge at 2.46 Å and 6 Ca (1 at 3.04, 2 at 3.24 and 3 at 3.31 Å)", "Ge": "3 Ga (2 at 2.46 and 1 at 2.62 Å) and 6 Ca at 3.09 to 3.47 Å"}, "lowest_mixture_of_other_formulas": [{"formula": "Ca3Ga2Ge2", "space_group": "Immm", "share_of_atoms": 0.438, "formation_energy_eV_per_atom": -0.706, "structure_is_by_analogy": true}, {"formula": "CaGaGe", "space_group": "P6_3/mmc", "share_of_atoms": 0.375, "formation_energy_eV_per_atom": -0.619, "structure_is_from": "the Materials Project"}, {"formula": "CaGa2", "space_group": "P6_3/mmc", "share_of_atoms": 0.188, "formation_energy_eV_per_atom": -0.601, "structure_is_from": "the Materials Project"}], "energy_above_that_mixture_meV_per_atom": 52}, "structure": {"cell": {"a": 4.092, "b": 11.449, "c": 15.918}, "sites": [["Ca", "4c", 0, 0.0569, 0.25], ["Ca", "8f", 0, 0.3484, 0.0918], ["Ga", "4c", 0, 0.7861, 0.25], ["Ga", "8f", 0, 0.0631, 0.0591], ["Ge", "8f", 0, 0.3509, 0.6182]], "relaxed_in": "r²SCAN", "before_relaxation": {"source": "a calculated one from the Alexandria database", "space_group": "Cmcm", "cell": {"a": 4.117, "b": 11.538, "c": 16.106}, "sites": [["Ca", "4c", 0, 0.0619, 0.25], ["Ca", "8f", 0, 0.3496, 0.09], ["Ga", "4c", 0, 0.7925, 0.25], ["Ga", "8f", 0, 0.0597, 0.0617], ["Ge", "8f", 0, 0.3464, 0.6176]]}}, "notes_on_the_results": {"notes": ["No moments survive from a start with parallel spins."]}, "run_times": {"relaxation_and_ground_state": ["The learned potential PET-MAD, first guess at the structure, which DFT may not use (16 atoms): 13 s on 4 vCPUs (AMD EPYC).", "r²SCAN single point, 2 runs (16 atoms): 29 s (108 k-points, light settings) and 47 s (24 k-points, spin-polarised) on 4 vCPUs (Intel Xeon).", "r²SCAN single point, 2 runs (16 atoms): 32 s (288 k-points) and 35 s (108 k-points, spin-polarised, light settings) on 16 vCPUs (Intel Xeon).", "r²SCAN relaxation, 2 runs (16 atoms): 22 s (288 k-points, 4 steps) and 33 s (120 k-points, 6 steps) on 16 vCPUs (Intel Xeon).", "r²SCAN single point with band energies (16 atoms, 180 k-points, bands at 130 k-points): 16 s on 16 vCPUs (AMD EPYC).", "Together these used 43 vCPU-minutes."]}}